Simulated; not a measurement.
{"formula": "La4SiAs2S", "space_group": "P2/m", "property": "band gap", "method": {"name": "HSE06, without phonons or spin–orbit coupling", "program": "dft", "known_error": "In our tests HSE06 closed several narrow gaps, of up to 0.3 eV, and an optical one of 0.75 eV. A zero can also be false where the real crystal has a lower symmetry."}, "notes": ["The calculation keeps the crystal's symmetry, so it could miss a gap that needs orbitals or charges to order, or atoms to pair."], "structure": {"cell": {"a": 7.495, "b": 4.322, "c": 7.503, "beta": 109.38}, "sites": [["La", "2m", 0.2477, 0, 0.7504], ["La", "2n", 0.2502, 0.5, 0.249], ["Si", "1a", 0, 0, 0], ["As", "1f", 0, 0.5, 0.5], ["As", "1g", 0.5, 0, 0.5], ["S", "1e", 0.5, 0.5, 0]], "relaxed_in": "r²SCAN+rVV10", "starting_structure": "a calculated one from the Alexandria database"}, "values": {"band_gap_eV": 0.0}, "ground_state": {"method": "r²SCAN+rVV10", "program": "dft", "energy_above_hull_meV_per_atom": 46, "band_gap_eV": 0.0, "magnetic_order": "none"}, "run_times": {"this_property": ["HSE06 single point with band energies (8 atoms, 80 k-points, bands at 10 k-points): 28 s on 16 vCPUs (AMD EPYC)."]}}